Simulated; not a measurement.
{"formula": "Ca2NbN3", "space_group": "Cmce", "property": "refractive index and optical absorption", "method": {"name": "r²SCAN by independent particles, moved to HSE06's gap, without excitons, local fields, phonons or spin–orbit coupling", "program": "dft", "known_error": "In our tests on 54 crystals with direct gaps over 1.2 eV, it missed the refractive index measured below the gap by 3% on average, while Abbe numbers were about a quarter too high, and absorption near the edge was often only half the measured."}, "notes": ["The onsets share the error of HSE06's gap. In our tests on 150 semiconductors to which it gave 1 to 4 eV, HSE06 missed the measured gap by 0.3 eV on average, and was up to about 1 eV too narrow in ionic ones.", "The remaining notes are on the crystal's structure and ground state.", "The gap in r²SCAN is typically 20 to 30% too narrow, by our tests."], "caution": "The crystal's structure or ground state is in some doubt; see the notes after the results.", "values": {"refractive_index_at_long_wavelengths": 2.45, "electronic_permittivity": 6.01, "refractive_index_at_589_nm": 2.61, "refractive_index_at_589_nm_by_polarisation": {"along a": 2.55, "along b": 2.6, "along c": 2.66}, "birefringence_at_long_wavelengths": 0.129, "birefringence_at_589_nm": 0.106, "abbe_number": 11, "onset_of_direct_absorption_at_1_per_μm_eV": 2.83, "onset_above_band_gap_eV": 0.02, "onset_of_direct_absorption_at_10_per_μm_eV": 3.69, "direct_absorption_at_589_nm_per_μm": 0, "efficiency_of_an_ideal_solar_cell_0.5_μm_thick_by_direct_absorption_percent": 6.5}, "structure": {"cell": {"a": 5.791, "b": 11.081, "c": 11.605}, "sites": [["Ca", "8f", 0, 0.0357, 0.1482], ["Ca", "8f", 0, 0.1272, 0.5797], ["Nb", "8f", 0, 0.2532, 0.3418], ["N", "8e", 0.25, 0.3243, 0.25], ["N", "8f", 0, 0.0804, 0.3628], ["N", "8f", 0, 0.1586, 0.9807]], "relaxed_in": "r²SCAN", "starting_structure": "a guess, made by putting other elements into a known structure and scaling its cell"}, "ground_state": {"method": "r²SCAN", "program": "dft", "energy_above_hull_meV_per_atom": 108, "magnetic_order": "none"}, "notes_on_the_results": {"notes": ["Every transition is moved up by 0.57 eV, which makes the least direct gap 2.80 eV, as in HSE06. That is also its band gap.", "The transition across r²SCAN's least direct gap, at Γ, is allowed: its Kane energy 2|p|²/m is 1.70 eV, as a mean over polarisations (5.1 along a, 0.00 along b and 0.00 along c).", "Some polarisation reaches 1 per μm at 2.80 eV, and at 3.60 eV all of them do, a spread of 0.79 eV. By axis, it is first reached at 2.80 eV along a, 3.60 eV along b and 3.37 eV along c.", "Up to 10 eV, the mean ε₂, smoothed by 0.1 eV, has a peak of 9.1 at 5.4 eV.", "Sunlight (AM1.5G) offers 3.1 mA/cm² above the band gap of 2.80 eV, of which a film 500 nm thick on a mirror, with no reflection at its front, absorbs 2.8. With only the radiative loss of a perfect absorber with that gap, a film's efficiency would be 6.5%.", "The remaining notes are on the crystal's structure and ground state.", "The crystal's relaxation moved far from the starting structure.", "The crystal lies 108 meV per atom above another structure of this formula, one from our own calculations in space group Cc."]}, "run_times": {"this_property": ["HSE06 single point with band energies (24 atoms, 24 k-points, bands at 6 k-points): 18 s on 16 vCPUs (AMD EPYC).", "r²SCAN single point with independent-particle optics (24 atoms, 48 k-points, 24-point k-mesh for the optics, 233 bands, k·p interpolation between the k-points): 2.0 min on 4 vCPUs (Intel Xeon).", "r²SCAN single point with independent-particle optics (24 atoms, 48 k-points, 1 k-point for the optics, 96 empty bands): 42 s on 4 vCPUs (Intel Xeon).", "Together these used 16 vCPU-minutes."]}}